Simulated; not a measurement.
{"formula": "TiV2Rh5", "space_group": "Pbam", "property": "magnetic ground state among collinear orders", "method": {"name": "r²SCAN", "program": "dft", "known_error": "On metals of V to Ni other than oxides and halides in our tests, it told rightly whether a magnet has a net moment or is an antiferromagnet in 82 of 96, made strong magnets' net moments 14% too large on average, and gave moments to 13 of 22 that have no magnetic order. Its competing phases and elements may have used any of our builds. Put on one zero, their energies agreed within 0.13 meV per atom in nine of ten, but about one magnetic run in fifty ended in another state."}, "notes": ["The moments are spins alone, and a site's is that within a sphere whose radius is about 0.4 of its atom's shortest bond.", "Plain r²SCAN's moments in the antiferromagnetic metals that we tested were about right where the measured ones are large, but 1 to 2 μB too high where those are about 2 μB or less. Plain r²SCAN also gives moments, small or large, to many metals that have no magnetic order."], "caution": "Some of these results are doubtful; see the notes after them.", "values": {"magnetic_order": "antiferromagnetic", "kind_of_order_is_decided_in_this_method": true, "net_moment_μB_per_formula_unit": 0.0, "site_moments_μB": {"V": [1.16, -1.16]}, "list_of_orders": [{"order": "the ground state's order (spins opposed in all of the V–V pairs at 3.49 Å, all at 3.56 Å and all at 3.96 Å)", "energy_meV_per_magnetic_atom": -11.2}, {"order": "parallel spins (0.9 μB on V)", "energy_meV_per_magnetic_atom": 0}, {"order": "spins opposed in all of the V–V pairs at 3.49 Å, none at 3.56 Å and all at 3.96 Å", "energy_meV_per_magnetic_atom": 9.6}, {"order": "spins opposed in half of the V–V pairs at 3.49 Å, all at 3.56 Å and all at 3.96 Å (0.9 μB on V)", "energy_meV_per_magnetic_atom": 15.0}]}, "structure": {"cell": {"a": 5.336, "b": 10.431, "c": 4.006}, "sites": [["Ti", "2a", 0, 0, 0], ["V", "4h", 0.1716, 0.355, 0.5], ["Rh", "2c", 0, 0.5, 0], ["Rh", "4g", 0.0815, 0.7612, 0], ["Rh", "4h", 0.1973, 0.1077, 0.5]], "relaxed_in": "r²SCAN", "starting_structure": "a calculated one from the Alexandria database"}, "ground_state": {"method": "r²SCAN", "program": "dft", "energy_above_hull_meV_per_atom": 60}, "notes_on_the_results": {"notes": ["By their coarse meshes of k-points, the list's energies can be several meV off.", "Spins are opposed in all of the V–V pairs at 3.45 Å and in all at 3.54 Å.", "This is the lowest state found from 14 collinear starts. The list's distances and energies, per V, are from rougher runs with fewer k-points, on the structure relaxed from parallel spins. With the two compared states relaxed and with the full k-points, this state lies 16.6 meV per V below parallel spins. The list leaves out further states, from +18.1 up."]}}